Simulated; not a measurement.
{"formula": "TaW7", "space_group": "P4/mmm", "property": "Bader charges", "method": {"name": "r²SCAN, with Bader's analysis of the density", "program": "our DFT code", "known_error": "In our tests on over 100 crystals, our DFT code's and VASP's mean charges of an element differed by 0.01 e in the median, and by about 0.3 e at most, in perchlorates, where our DFT code's match a calculation with all the electrons."}, "notes": ["Sites are numbered by element in the order of the structure's list, and are given only where an element's atoms differ by 0.05 e or more.", "A Bader charge is not an oxidation state: in a salt it's usually smaller, and in an alloy it also counts how the atoms share the space.", "Our own script averages the atoms' charges, and gives any maximum of the density on a bond between two like atoms of a non-metal or metalloid to those atoms.", "Electrons between the atoms, as in an electride, count as an atom's unless the density has a maximum there.", "The values leave out spin–orbit coupling."], "values": {"mean_charges_e": {"Ta": 0.81, "W": -0.12}, "charges_of_unlike_sites_e": {"W1": 0.0, "W2": -0.11, "W3": -0.01, "W4": -0.17}, "mean_basin_volumes_Å3": {"Ta": 13.8, "W": 16.4}}, "structure": {"cell": {"a": 4.498, "c": 6.374}, "sites": [["Ta", "1a", 0, 0, 0], ["W", "1b", 0, 0, 0.5], ["W", "1c", 0.5, 0.5, 0], ["W", "1d", 0.5, 0.5, 0.5], ["W", "4i", 0, 0.5, 0.2524]], "relaxed_in": "r²SCAN", "starting_structure": "a calculated one from the Open Quantum Materials Database"}, "ground_state": {"method": "r²SCAN", "program": "our DFT code", "energy_above_hull_meV_per_atom": 2, "magnetic_order": "none"}, "run_times": {"this_property": ["Our DFT code, r²SCAN single point with Bader charges (8 atoms, 640 k-points): 47 s on 4 vCPUs (AMD EPYC)."]}}